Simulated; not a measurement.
{"formula": "Ti4Co2In5", "space_group": "P2/m", "property": "plasma frequency and Fermi velocity", "method": {"name": "r²SCAN", "program": "The DFT code and BoltzTraP2 26.3.1", "known_error": "In our tests on 28 metals, its plasma frequencies missed the measured ones by 13% in the median and were mostly too high, most of all in the magnets Fe and FeSn, at 1.7 and 2.6 times the measured."}, "notes": ["BoltzTraP2 interpolated the bands from 782 irreducible k-points. The sums over the Fermi surface are at 300 K, without spin–orbit coupling. The plasma frequency is Drude's, unscreened. All electrons are taken to have one mean free path λ, which isn't calculated. Correlations that make electrons heavier are left out.", "These are the figures of the magnetic order that is given, and can change much with that order.", "The remaining notes are on the crystal's structure and ground state.", "r²SCAN puts the magnetic metals Cr, Fe and Co too low in energy beside many of their compounds, so one that has been made can seem unstable, most of all where that element is among its competing phases.", "r²SCAN can give a metal moments that are too large, or that the real one lacks, and can choose the wrong order."], "structure": {"cell": {"a": 7.306, "b": 3.067, "c": 8.845, "beta": 95.15}, "sites": [["Ti", "2m", 0.3092, 0, 0.1609], ["Ti", "2m", 0.3074, 0, 0.563], ["Co", "2n", 0.4214, 0.5, 0.3671], ["In", "1b", 0, 0.5, 0], ["In", "2n", 0.038, 0.5, 0.3369], ["In", "2n", 0.3505, 0.5, 0.8608]], "relaxed_in": "r²SCAN", "starting_structure": "a calculated one, made by putting other elements into a structure from the Materials Project or the Crystallography Open Database and relaxing it with the learned potential PET-OMat"}, "values": {"plasma_frequency_eV": 2.58, "rms_fermi_velocity_1e5_m_per_s": 3.45, "resistivity_times_mean_free_path_1e-16_ohm_m2": 26.8, "lowest_plasma_frequency_eV": 1.48, "highest_plasma_frequency_eV": 3.43, "resistivity_times_mean_free_path_along_best_axis_1e-16_ohm_m2": 15.7, "resistivity_times_mean_free_path_along_worst_axis_1e-16_ohm_m2": 70.3}, "ground_state": {"method": "r²SCAN", "program": "dft", "energy_above_hull_meV_per_atom": 15, "magnetic_order": "antiferromagnetic"}, "notes_on_the_results": {"notes": ["The plasma frequency is 3.43 eV along b, 2.46 at 10° from [101] and 1.48 at 21° from [10−1], with a root mean square of 2.58. On their own k-mesh, these sums have 0.39 states per eV and atom at the Fermi level.", "The resistivity times λ is 15.7 × 10⁻¹⁶ Ω m² along b, 29.5 at 5° from [101] and 70.3 at 16° from [10−1], with a harmonic mean of 26.8."]}, "run_times": {"this_property": ["r²SCAN single point with band energies, 5 runs (11 atoms, 440 k-points, spin-polarised): from 61 s (bands at 110 k-points) to 88 s (bands at 782 k-points) on 16 vCPUs (AMD EPYC), summing to 6.1 min.", "BoltzTraP2, band interpolation and Boltzmann transport, 3 runs (11 atoms, 12 bands): from 4 s (110 irreducible k-points) to 5 s (782 irreducible k-points) on 4 vCPUs (AMD EPYC), summing to 13 s.", "Together these used 98 vCPU-minutes."]}}